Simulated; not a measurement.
{"formula": "RbMo(SO4)2", "space_group": "P-3", "property": "refractive index and optical absorption", "method": {"name": "r²SCAN+U by independent particles, moved to HSE06's gap, without excitons, local fields, phonons or spin–orbit coupling", "program": "dft", "known_error": "We have no test on magnets, and in our tests on 54 other crystals with direct gaps over 1.2 eV, it missed the refractive index measured below the gap by 3% on average."}, "notes": ["In a magnet one shift for all transitions is crude, and those within an ion's own shell, which colour many such crystals, are missing.", "The onsets share the error of HSE06's gap. In our one test on a magnet of a 4d or 5d metal HSE06's gap was about 2 eV wider than the measured one, and in 44 magnetic insulators of 3d metals it missed by 0.7 eV on average.", "Coordinates of k are in the reciprocal axes of the conventional cell.", "The remaining notes are on the crystal's structure and ground state.", "The gap in r²SCAN+U may be too narrow, but a U on Mo or W can also open a gap in a crystal that is really a metal.", "r²SCAN+U can choose the wrong magnetic order, or give one to a crystal that really has none."], "caution": "Some of these results are doubtful; see the notes after them.", "values": {"refractive_index_at_long_wavelengths": 1.68, "electronic_permittivity": 2.81, "refractive_index_at_589_nm": 1.7, "refractive_index_at_589_nm_by_polarisation": {"across c": 1.69, "along c": 1.7}, "birefringence_at_long_wavelengths": 0.011, "birefringence_at_589_nm": 0.012, "abbe_number": 47, "onset_of_direct_absorption_at_1_per_μm_eV": 4.78, "onset_above_band_gap_eV": 0.83, "onset_of_direct_absorption_at_10_per_μm_eV": 6.2, "direct_absorption_at_589_nm_per_μm": 0, "efficiency_of_an_ideal_solar_cell_0.5_μm_thick_by_direct_absorption_percent": 0.0}, "structure": {"cell": {"a": 4.916, "c": 8.477}, "sites": [["Rb", "1a", 0, 0, 0], ["Mo", "1b", 0, 0, 0.5], ["S", "2d", "1/3", "2/3", 0.2878], ["O", "2d", "1/3", "2/3", 0.1168], ["O", "6g", 0.0636, 0.3686, 0.3476]], "relaxed_in": "r²SCAN+U (U = 2.7 eV on Mo)", "starting_structure": "a calculated one from the Alexandria database"}, "ground_state": {"method": "r²SCAN+U", "program": "dft", "energy_above_hull_meV_per_atom": 0, "magnetic_order": "ferromagnetic", "kind_of_order_is_decided_in_this_method": false}, "notes_on_the_results": {"notes": ["Every transition is moved up by 0.21 eV, which makes the least direct gap 4.77 eV, as in HSE06. The band gap in HSE06 is 3.96 eV, and without a phonon or the flip of a spin nothing is absorbed between the two.", "The transition across r²SCAN+U's least direct gap, at a point near k = (0.26, 0.12, 0.41), is weak: its Kane energy 2|p|²/m is 0.01 eV, as a mean over polarisations (0.02 across c and 0.01 along c). The first transition at that point whose mean Kane energy is 1 eV or more lies 2.51 eV higher.", "The polarisations' onsets lie close together: their spread, from where one reaches 1 per μm to where all do, is 0.02 eV.", "Up to 12 eV, the mean ε₂, smoothed by 0.1 eV, has 7 peaks, of which the lowest in energy and the most prominent are 0.42 at 5.3 eV, 2.6 at 6.5 eV, 1.6 at 7.4 eV and 2.5 at 9.2 eV.", "HSE06 can hold up moments and open a false gap in a compound of a 4d or 5d metal that is really a metal, as many ruthenates and molybdates are.", "The remaining notes are on the crystal's structure and ground state.", "The magnetic order is undecided, since the lowest states are too close to rank with confidence."]}, "run_times": {"this_property": ["HSE06 single point with band energies (12 atoms, 36 k-points, bands at 6 k-points, spin-polarised): 16 s on 16 vCPUs (AMD EPYC).", "PBEsol+U single point (12 atoms, 18 k-points, spin-polarised): 13 s on 4 vCPUs (Intel Xeon).", "HSE06 single point (12 atoms, 36 k-points, spin-polarised): 12 s on 16 vCPUs (AMD EPYC).", "r²SCAN+U single point with independent-particle optics (12 atoms, 288 k-points, 86 bands, k·p interpolation between the k-points, spin-polarised): 43 s on 16 vCPUs (Intel Xeon).", "r²SCAN+U single point with independent-particle optics (12 atoms, 288 k-points, 1 k-point for the optics, 29 empty bands, spin-polarised): 22 s on 16 vCPUs (Intel Xeon).", "Together these used 26 vCPU-minutes."]}}